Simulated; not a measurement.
{"series": "Responses to fields and strains: Fluorite oxides with 4 La on cation sites and 4 F on anion sites, in a cell of 32 formula units, stress-free", "what_changes": "the host", "about": "These values are gathered from the members' own records, and the series may have further members that aren't given here. A pair of members is compared in the methods that have both. The methods disagree on it if two put it in opposite orders, each by more than any stated margin, and it's otherwise too close to tell if one is within that margin. Signs are counted likewise. A percentage is null where the mean size is within the margin. Agreement between methods doesn't show that they're right.", "quantities": [{"quantity": "the polar phase's mean static permittivity", "methods_and_checks": ["DFT, for one domain at 0 K, from structures that the learned potential PET-MAD proposed. Each functional has its own relaxations. Against measurements, the static permittivity of stress-free cells in r²SCAN+rVV10 had errors of −31 to +145% (8 values) in HfO2 and its alloys and −11 to +27% (6 values) in ZrO2 and its alloys."], "members": [{"member": "Hf0.5Zr0.5O2", "r²SCAN+rVV10": 23.9, "r²SCAN": 24.8, "PBEsol": 25.4, "LDA": 23.9, "HSE06": 24.2}, {"member": "HfO2", "r²SCAN+rVV10": 22.0, "r²SCAN": 22.8, "PBEsol": 23.3, "LDA": 21.9, "HSE06": 22.2}, {"member": "ZrO2", "r²SCAN+rVV10": 25.4, "r²SCAN": 26.4, "PBEsol": 27.0, "LDA": 25.1, "HSE06": 25.7}], "agreement": {"margin": 0.3, "all methods": {"on_each_member's_sign": {"agree": 3, "disagree": 0}, "on_each_pair's_order": {"agree": 3, "disagree": 0}}, "r²SCAN against r²SCAN+rVV10": {"on_each_member's_sign": {"agree": 3, "disagree": 0}, "on_each_pair's_order": {"agree": 3, "disagree": 0}, "mean_difference": 0.9, "mean_absolute_difference_as_percent_of_the_mean_size": 3.8, "mean_absolute_difference_in_changes_between_members_as_percent_of_their_mean_size": 5.9}, "PBEsol against r²SCAN+rVV10": {"on_each_member's_sign": {"agree": 3, "disagree": 0}, "on_each_pair's_order": {"agree": 3, "disagree": 0}, "mean_difference": 1.47, "mean_absolute_difference_as_percent_of_the_mean_size": 6.2, "mean_absolute_difference_in_changes_between_members_as_percent_of_their_mean_size": 8.8}, "LDA against r²SCAN+rVV10": {"on_each_member's_sign": {"agree": 3, "disagree": 0}, "on_each_pair's_order": {"agree": 3, "disagree": 0}, "mean_difference": -0.133, "mean_absolute_difference_as_percent_of_the_mean_size": 0.6, "mean_absolute_difference_in_changes_between_members_as_percent_of_their_mean_size": 8.8}, "HSE06 against r²SCAN+rVV10": {"on_each_member's_sign": {"agree": 3, "disagree": 0}, "on_each_pair's_order": {"agree": 3, "disagree": 0}, "mean_difference": 0.267, "mean_absolute_difference_as_percent_of_the_mean_size": 1.1, "mean_absolute_difference_in_changes_between_members_as_percent_of_their_mean_size": 2.9}}}, {"quantity": "the polar phase's e33, in C/m²", "methods_and_checks": ["DFT, for one domain at 0 K, from structures that the learned potential PET-MAD proposed. Each functional has its own relaxations. Signs are for an axis along the polarisation, as counted from the fluorite structure. This quantity wasn't checked against measurements in HfO2 or ZrO2."], "members": [{"member": "Hf0.5Zr0.5O2", "r²SCAN+rVV10": -1.38, "r²SCAN": -1.31, "PBEsol": -1.28, "LDA": -1.39, "HSE06": -1.35}, {"member": "HfO2", "r²SCAN+rVV10": -1.11, "r²SCAN": -1.04, "PBEsol": -1.05, "LDA": -1.14, "HSE06": -1.14}, {"member": "ZrO2", "r²SCAN+rVV10": -1.38, "r²SCAN": -1.28, "PBEsol": -1.29, "LDA": -1.43, "HSE06": -1.31}], "agreement": {"margin": 0.015, "all methods": {"on_each_member's_sign": {"agree": 3, "disagree": 0}, "on_each_pair's_order": {"agree": 2, "disagree": 1}}, "r²SCAN against r²SCAN+rVV10": {"on_each_member's_sign": {"agree": 3, "disagree": 0}, "on_each_pair's_order": {"agree": 2, "disagree": 0, "too_close_to_tell": 1}, "mean_difference": 0.08, "mean_absolute_difference_as_percent_of_the_mean_size": 6.2, "mean_absolute_difference_in_changes_between_members_as_percent_of_their_mean_size": 11.1}, "PBEsol against r²SCAN+rVV10": {"on_each_member's_sign": {"agree": 3, "disagree": 0}, "on_each_pair's_order": {"agree": 2, "disagree": 0, "too_close_to_tell": 1}, "mean_difference": 0.0833, "mean_absolute_difference_as_percent_of_the_mean_size": 6.5, "mean_absolute_difference_in_changes_between_members_as_percent_of_their_mean_size": 14.8}, "LDA against r²SCAN+rVV10": {"on_each_member's_sign": {"agree": 3, "disagree": 0}, "on_each_pair's_order": {"agree": 2, "disagree": 0, "too_close_to_tell": 1}, "mean_difference": -0.03, "mean_absolute_difference_as_percent_of_the_mean_size": 2.3, "mean_absolute_difference_in_changes_between_members_as_percent_of_their_mean_size": 14.8}, "HSE06 against r²SCAN+rVV10": {"on_each_member's_sign": {"agree": 3, "disagree": 0}, "on_each_pair's_order": {"agree": 2, "disagree": 0, "too_close_to_tell": 1}, "mean_difference": 0.0233, "mean_absolute_difference_as_percent_of_the_mean_size": 3.4, "mean_absolute_difference_in_changes_between_members_as_percent_of_their_mean_size": 37.0}}}, {"quantity": "the polar phase's d33 with its plane clamped, in pm/V", "methods_and_checks": ["DFT, for one domain at 0 K, from structures that the learned potential PET-MAD proposed. Each functional has its own relaxations. Signs are for an axis along the polarisation, as counted from the fluorite structure. This quantity wasn't checked against measurements in HfO2 or ZrO2."], "members": [{"member": "Hf0.5Zr0.5O2", "r²SCAN+rVV10": -3.82, "r²SCAN": -3.65, "PBEsol": -3.62, "LDA": -3.75, "HSE06": -3.72}, {"member": "HfO2", "r²SCAN+rVV10": -3.01, "r²SCAN": -2.84, "PBEsol": -2.95, "LDA": -3.05, "HSE06": -3.09}, {"member": "ZrO2", "r²SCAN+rVV10": -3.96, "r²SCAN": -3.68, "PBEsol": -3.79, "LDA": -3.99, "HSE06": -3.69}], "agreement": {"margin": 0.05, "all methods": {"on_each_member's_sign": {"agree": 3, "disagree": 0}, "on_each_pair's_order": {"agree": 2, "disagree": 0, "too_close_to_tell": 1}}, "r²SCAN against r²SCAN+rVV10": {"on_each_member's_sign": {"agree": 3, "disagree": 0}, "on_each_pair's_order": {"agree": 2, "disagree": 0, "too_close_to_tell": 1}, "mean_difference": 0.207, "mean_absolute_difference_as_percent_of_the_mean_size": 5.7, "mean_absolute_difference_in_changes_between_members_as_percent_of_their_mean_size": 11.6}, "PBEsol against r²SCAN+rVV10": {"on_each_member's_sign": {"agree": 3, "disagree": 0}, "on_each_pair's_order": {"agree": 3, "disagree": 0}, "mean_difference": 0.143, "mean_absolute_difference_as_percent_of_the_mean_size": 4.0, "mean_absolute_difference_in_changes_between_members_as_percent_of_their_mean_size": 14.7}, "LDA against r²SCAN+rVV10": {"on_each_member's_sign": {"agree": 3, "disagree": 0}, "on_each_pair's_order": {"agree": 3, "disagree": 0}, "mean_difference": 0.0, "mean_absolute_difference_as_percent_of_the_mean_size": 1.3, "mean_absolute_difference_in_changes_between_members_as_percent_of_their_mean_size": 11.6}, "HSE06 against r²SCAN+rVV10": {"on_each_member's_sign": {"agree": 3, "disagree": 0}, "on_each_pair's_order": {"agree": 2, "disagree": 0, "too_close_to_tell": 1}, "mean_difference": 0.0967, "mean_absolute_difference_as_percent_of_the_mean_size": 4.2, "mean_absolute_difference_in_changes_between_members_as_percent_of_their_mean_size": 36.8}}}, {"quantity": "the tetragonal phase's mean static permittivity", "methods_and_checks": ["DFT, for one domain at 0 K, from structures that the learned potential PET-MAD proposed. Each functional has its own relaxations. Against measurements, the static permittivity of stress-free cells in r²SCAN+rVV10 had errors of −31 to +145% (8 values) in HfO2 and its alloys and −11 to +27% (6 values) in ZrO2 and its alloys."], "members": [{"member": "Hf0.5Zr0.5O2", "note": "In every method the tetragonal cell has distorted with the cell's own period, and only 18 to 39% of the Hf and Zr that could have eight bonds keep them. That can halve its permittivity.", "r²SCAN+rVV10": 30.2, "r²SCAN": 31.0, "PBEsol": 31.2, "LDA": 30.6, "HSE06": 25.2}, {"member": "HfO2", "note": "In every method the tetragonal cell has distorted with the cell's own period, and only 29 to 32% of the Hf and Zr that could have eight bonds keep them. That can halve its permittivity.", "r²SCAN+rVV10": 27.0, "r²SCAN": 28.1, "PBEsol": 29.1, "LDA": 28.2, "HSE06": 27.2}, {"member": "ZrO2", "note": "In every method the tetragonal cell has distorted with the cell's own period, and only 61% of the Hf and Zr that could have eight bonds keep them. That can halve its permittivity.", "r²SCAN+rVV10": 35.7, "r²SCAN": 38.9, "PBEsol": 37.9, "LDA": 32.8, "HSE06": 38.2}], "agreement": {"margin": 0.3, "all methods": {"on_each_member's_sign": {"agree": 3, "disagree": 0}, "on_each_pair's_order": {"agree": 2, "disagree": 1}}, "r²SCAN against r²SCAN+rVV10": {"on_each_member's_sign": {"agree": 3, "disagree": 0}, "on_each_pair's_order": {"agree": 3, "disagree": 0}, "mean_difference": 1.7, "mean_absolute_difference_as_percent_of_the_mean_size": 5.5, "mean_absolute_difference_in_changes_between_members_as_percent_of_their_mean_size": 27.6}, "PBEsol against r²SCAN+rVV10": {"on_each_member's_sign": {"agree": 3, "disagree": 0}, "on_each_pair's_order": {"agree": 3, "disagree": 0}, "mean_difference": 1.77, "mean_absolute_difference_as_percent_of_the_mean_size": 5.7, "mean_absolute_difference_in_changes_between_members_as_percent_of_their_mean_size": 13.8}, "LDA against r²SCAN+rVV10": {"on_each_member's_sign": {"agree": 3, "disagree": 0}, "on_each_pair's_order": {"agree": 3, "disagree": 0}, "mean_difference": -0.433, "mean_absolute_difference_as_percent_of_the_mean_size": 4.8, "mean_absolute_difference_in_changes_between_members_as_percent_of_their_mean_size": 47.1}, "HSE06 against r²SCAN+rVV10": {"on_each_member's_sign": {"agree": 3, "disagree": 0}, "on_each_pair's_order": {"agree": 2, "disagree": 1}, "mean_difference": -0.767, "mean_absolute_difference_as_percent_of_the_mean_size": 8.3, "mean_absolute_difference_in_changes_between_members_as_percent_of_their_mean_size": 86.2}}}, {"quantity": "the monoclinic phase's mean static permittivity", "methods_and_checks": ["DFT, for one domain at 0 K, from structures that the learned potential PET-MAD proposed. Each functional has its own relaxations. Against measurements, the static permittivity of stress-free cells in r²SCAN+rVV10 had errors of −31 to +145% (8 values) in HfO2 and its alloys and −11 to +27% (6 values) in ZrO2 and its alloys."], "members": [{"member": "Hf0.5Zr0.5O2", "r²SCAN+rVV10": 19.7, "r²SCAN": 20.2, "PBEsol": 20.5, "LDA": 19.3, "HSE06": 19.6}, {"member": "HfO2", "r²SCAN+rVV10": 18.6, "r²SCAN": 19.1, "PBEsol": 19.4, "LDA": 18.4, "HSE06": 18.5}, {"member": "ZrO2", "r²SCAN+rVV10": 20.8, "r²SCAN": 21.2, "PBEsol": 21.5, "LDA": 20.2, "HSE06": 20.5}], "agreement": {"margin": 0.2, "all methods": {"on_each_member's_sign": {"agree": 3, "disagree": 0}, "on_each_pair's_order": {"agree": 3, "disagree": 0}}, "r²SCAN against r²SCAN+rVV10": {"on_each_member's_sign": {"agree": 3, "disagree": 0}, "on_each_pair's_order": {"agree": 3, "disagree": 0}, "mean_difference": 0.467, "mean_absolute_difference_as_percent_of_the_mean_size": 2.4, "mean_absolute_difference_in_changes_between_members_as_percent_of_their_mean_size": 4.5}, "PBEsol against r²SCAN+rVV10": {"on_each_member's_sign": {"agree": 3, "disagree": 0}, "on_each_pair's_order": {"agree": 3, "disagree": 0}, "mean_difference": 0.767, "mean_absolute_difference_as_percent_of_the_mean_size": 3.9, "mean_absolute_difference_in_changes_between_members_as_percent_of_their_mean_size": 4.5}, "LDA against r²SCAN+rVV10": {"on_each_member's_sign": {"agree": 3, "disagree": 0}, "on_each_pair's_order": {"agree": 3, "disagree": 0}, "mean_difference": -0.4, "mean_absolute_difference_as_percent_of_the_mean_size": 2.0, "mean_absolute_difference_in_changes_between_members_as_percent_of_their_mean_size": 18.2}, "HSE06 against r²SCAN+rVV10": {"on_each_member's_sign": {"agree": 3, "disagree": 0}, "on_each_pair's_order": {"agree": 3, "disagree": 0}, "mean_difference": -0.167, "mean_absolute_difference_as_percent_of_the_mean_size": 0.8, "mean_absolute_difference_in_changes_between_members_as_percent_of_their_mean_size": 9.1}}}]}